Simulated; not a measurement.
{"formula": "Ca2ZnIn2", "space_group": "C2/m", "property": "optical response and colour of a metal", "method": {"name": "r²SCAN", "program": "dft", "known_error": "In our tests on 21 metals, its reflectance near 633 nm missed the measured one by 4 percentage points in the median, but by 19 to 28 in copper, TiN and AuAl₂, and in an earlier test by 38 in VN."}, "notes": ["The spectrum is that of independent particles, without local fields or spin–orbit coupling. The free electrons' damping isn't calculated, but taken as 0.1 eV. The transitions between bands are smeared by 0.1 eV, and their lifetimes, which would smooth peaks and dips, are left out.", "A reflectance is a flat surface's at normal incidence, and the colour is that of its mirror reflection in daylight. They and ε are means over polarisations. The film is free-standing and has that mean ε, and the sunlight is AM1.5G. The sphere is far smaller than the wavelength, and a value for a range is a mean over photon energy. The dip is the lowest clear local minimum from 390 to 750 nm, and its place is only rough.", "The lowest plasmon is taken as the first energy at which ε₁ rises through zero with an ε₂ under 2, or under 5 if that zero is sharp. The strongest peak of energy loss can lie far higher. Over 8 eV ε₁ often grazes zero, so the plasmon can be many eV wide, and another zero could have counted. Its energy hasn't been tested against measurement."], "structure": {"cell": {"a": 11.384, "b": 4.626, "c": 11.362, "beta": 116.92}, "sites": [["Ca", "4i", 0.0137, 0, 0.337], ["Ca", "4i", 0.187, 0, 0.1068], ["Zn", "4i", 0.2799, 0, 0.6587], ["In", "4i", 0.3508, 0, 0.4345], ["In", "4i", 0.4794, 0, 0.1205]], "relaxed_in": "r²SCAN", "starting_structure": "a calculated one from the Alexandria database"}, "values": {"unscreened_plasma_energy_of_free_electrons_eV": 3.79, "least_unscreened_plasma_energy_over_polarisations_eV": 3.02, "polarisation_of_plasmon_and_onset": "in the direction in which the crystal conducts best", "lowest_plasmon_eV": 11.22, "interband_onset_eV": null, "reflectance_percent": {"450 nm": 52, "550 nm": 59, "633 nm": 61, "650 nm": 62}, "permittivity_at_633_nm": {"ε1": -7.2, "ε2": 18}, "dip_in_reflectance": {"wavelength_nm": 420, "reflectance_percent": 49}, "interband_ε2": {"0.5 eV": 42, "0.75 eV": 28, "1 eV": 26, "1.25 eV": 25, "1.5 eV": 28, "2 eV": 17, "3 eV": 9.0, "5 eV": 4.8}, "plasmonic_quality_−ε1/ε2_at_633_nm": 0.41, "colour_CIELAB": {"L*": 81, "a*": -1, "b*": 6, "C*": 7}, "sunlight_absorbed_by_an_opaque_piece_percent": 40, "daylight_through_a_10_nm_film_percent": 29, "width_of_hyperbolic_range_eV": 0.0, "absorption_of_a_small_sphere_in_water_um2_per_um3": {"400 to 700 nm": 22, "700 to 1350 nm": 5.4}, "mean_interband_ε2_from_800_to_2500_nm": 28}, "ground_state": {"method": "r²SCAN", "program": "dft", "energy_above_hull_meV_per_atom": 33, "magnetic_order": "none"}, "notes_on_the_results": {"notes": ["The free electrons' plasma energy is 3.79 eV (4.6 along b, 3.6 at 43° from c and 3.0 at 16° from a). The plasmon is given for light polarised in the direction in which the crystal conducts best. With the transitions between bands, the lowest plasmon lies at 11.22 eV, where that polarisation's ε₁ rises through zero and ε₂, with the free electrons' part, is 0.31.", "For light polarised in the direction in which the crystal conducts best, the ε₂ of the transitions between bands is already over 1 at 0.3 eV, the lowest energy that is looked at, so no onset is given. A clear window, in which it stays under 1 just above the plasmon, is looked for only where the plasmon lies under 5 eV.", "At 633 nm, depending on the polarisation, the reflectance runs from 56 to 66%, a contrast of 10 points.", "The absorption of a small sphere of it in water has no strong, clear peak between 0.5 and 5 eV, but rises to 104 μm² per μm³ by 5 eV. The sphere's plasmon needs ε₁ near −3.5 and a small ε₂.", "From 0.55 eV to 1.60 eV, ε₁ is negative for one polarisation and positive for another, and that is the widest of several such stretches. But to count as hyperbolic it has to be larger in size than ε₂ in both, and no such range is 0.05 eV wide. Within that stretch it comes nearest at 0.72 eV, where ε is −43 + 30i along b and 11 + 35i at 16° from a."]}, "run_times": {"this_property": ["r²SCAN single point with independent-particle optics (10 atoms, 240 k-points, 120-point k-mesh for the optics, 154 bands, k·p interpolation between the k-points): 50 s on 16 vCPUs (AMD EPYC)."]}}